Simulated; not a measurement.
{"formula": "Cr4GeTe8", "space_group": "F-43m", "property": "band gap", "method": {"name": "HSE06, without phonons or spin–orbit coupling", "program": "dft", "known_error": "In our tests HSE06 left no gap in two magnets that are measured to have one of about 1 eV or more."}, "notes": ["The calculation keeps the crystal's symmetry, so it could miss a gap that needs orbitals or charges to order, or atoms to pair.", "The remaining notes are on the crystal's structure and ground state.", "r²SCAN+rVV10 can give a metal moments that are too large, or that the real one lacks, and can choose the wrong order."], "structure": {"cell": {"a": 11.289}, "sites": [["Cr", "16e", 0.3823, 0.3823, 0.3823], ["Ge", "4a", 0, 0, 0], ["Te", "16e", 0.1371, 0.1371, 0.1371], ["Te", "16e", 0.6199, 0.6199, 0.6199]], "relaxed_in": "r²SCAN+rVV10", "starting_structure": "a calculated one, made by putting other elements into a structure from the Materials Project or the Crystallography Open Database and relaxing it with the learned potential PET-OMat"}, "values": {"band_gap_eV": 0.0}, "ground_state": {"method": "r²SCAN+rVV10", "program": "dft", "energy_above_hull_meV_per_atom": 39, "band_gap_eV": 0.0, "band_gap_with_spin_orbit_eV": 0.0, "magnetic_order": "ferromagnetic"}, "notes_on_the_results": {"notes": ["Neither spin has a gap at the Fermi level in HSE06.", "The remaining notes are on the crystal's structure and ground state.", "The crystal's relaxation began in space group Imm2 with 13 atoms in the primitive cell, and ended within 0.03 Å of the higher symmetry of space group F-43m.", "Spin–orbit coupling takes the ground state's density of states at the Fermi level from 0.27 to 0.20 per eV per atom."]}, "run_times": {"this_property": ["HSE06 single point with band energies (13 atoms, 48 k-points, bands at 6 k-points, spin-polarised): 8.9 min on 16 vCPUs (AMD EPYC).", "HSE06 single point with band energies (13 atoms, 48 k-points, bands at 6 k-points, spin-polarised): 6.0 min on 32 vCPUs (AMD EPYC).", "PBEsol+U single point, 6 runs (13 atoms, 2×2×2 k-mesh, spin-polarised): 10 to 18 s each on 4 vCPUs (AMD EPYC), summing to 92 s.", "PBEsol+U search for the lowest filling of the orbitals (13 atoms, 2×2×2 k-mesh, spin-polarised, light settings): 15 s on 4 vCPUs (AMD EPYC).", "Together these used 5.7 vCPU-hours."]}}